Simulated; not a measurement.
{"formula": "NaLi2Ba3H9", "space_group": "P-3m1", "property": "lattice thermal conductivity", "of": {"temperature_K": 600}, "method": {"name": "the phonons' Boltzmann equation with three-phonon, four-phonon and isotope scattering, and wave-like tunnelling between branches, on forces from r²SCAN", "program": "The DFT code, phono3py 4.13 and FourPhonon 1.3, with our own scripts for the force constants", "known_error": "In our tests near 300 K, some in PBEsol, crystals that were too anharmonic for this method or had imaginary modes came out at 0.3 to 4 times the measured value."}, "notes": ["Na and Li are ordered here on sites with like surroundings, over which a real sample may mix them at random. The conductivity is the ordered model's. Scattering by disorder is left out, so the disordered alloy's may be several times lower, above all where it mixes unlike masses.", "An element's sites are numbered in the order in which the structure lists them.", "Wavevectors q are in the reciprocal axes of the conventional cell.", "The remaining notes are on the crystal's structure and ground state.", "The gap in r²SCAN is typically 20 to 30% too narrow, by our tests."], "caution": "Some of these results are doubtful; see the notes after them.", "values": {"conductivity_W_per_m_K": null}, "structure": {"cell": {"a": 5.757, "c": 7.065}, "sites": [["Na", "1a", 0, 0, 0], ["Li", "2d", "1/3", "2/3", 0.334], ["Ba", "1b", 0, 0, 0.5], ["Ba", "2d", "1/3", "2/3", 0.8263], ["H", "3f", 0.5, 0, 0.5], ["H", "6i", 0.1746, 0.8254, 0.1782]], "relaxed_in": "r²SCAN", "starting_structure": "a calculated one from the Alexandria database"}, "ground_state": {"method": "r²SCAN", "program": "dft", "energy_above_hull_meV_per_atom": 9, "magnetic_order": "none"}, "notes_on_the_results": {"notes": ["The conductivity isn't settled, since at 600 K the calculated widths of its phonons are on average 13.9% of their frequencies, and we trust this perturbation theory only up to 8%. The fitted force constants give no imaginary phonon.", "The solution itself came to 1.68 W/(m K), as a mean over directions. That and the figures below may be far off, and count as no values. In our tests, crystals that were too anharmonic mostly came out at 0.4 to 0.9 times their measured conductivities, but CuI at 4 times. The force constants were fitted to the forces in 84 randomly displaced supercells, with Born charges found by perturbation theory with r²SCAN.", "By direction, the solution came to 1.69 W/(m K) in the plane of a and b, and 1.67 along c.", "The heat capacity is 2.59 MJ/(m³ K). In displacements as large as classical thermal motion's, the cubic forces are 26% of the harmonic ones. The strongest bonds set that figure, which says little of a loosely held atom. Over all the modes, most of which carry little heat, the phonons' widths are on average 13.9% of their frequencies. Four-phonon collisions make 16% of the scattering of those that carry the heat.", "Half of the heat is carried by phonons below 54 cm⁻¹, and nine tenths below 338, in a spectrum that reaches 1178 and whose widest gap runs from 211 to 292. Half is carried by free paths of over 14 nm, in modes that hold 0.78% of the heat capacity. Half is carried by phonons that are faster than 2.6 km/s, and half by those that live longer than 4.8 ps. These medians follow whichever modes still carry the heat, so more scattering can raise them.", "By frequency, in steps of 100 cm⁻¹ from zero, the shares of the heat are 85, 3, 1, 1, 2, 2 and 2%, with 4% above 700. By branch, counted from the lowest at each wavevector, the first 6 carry 21, 25, 25, 5, 4 and 2%, and the other 39 together 17%.", "These are the 8 modes with the largest shares of the heat on this mesh of 567 wavevectors, each with its number of equivalent wavevectors, its frequency, speed and lifetime, and their joint share: branch 3 at q = (1/9, 0, 0), ×6, 35 cm⁻¹, 4.5 km/s, 7.8 ps, 5.2%; branch 1 at q = (1/9, 0, 0), ×6, 23 cm⁻¹, 2.9 km/s, 15 ps, 4.3%; branch 2 at q = (1/9, 0, 0), ×6, 23 cm⁻¹, 2.9 km/s, 14 ps, 3.9%; branch 3 at q = (0, 1/9, 1/7), ×6, 46 cm⁻¹, 4.3 km/s, 7.0 ps, 3.7%; branch 3 at q = (1/9, 0, 1/7), ×6, 46 cm⁻¹, 4.1 km/s, 6.3 ps, 3.1%; branch 2 at q = (1/9, 0, 1/7), ×6, 31 cm⁻¹, 2.8 km/s, 11 ps, 2.6%; branch 3 at q = (1/9, 1/9, 1/7), ×12, 64 cm⁻¹, 3.6 km/s, 3.7 ps, 2.3%; branch 3 at q = (0, 0, 1/7), ×2, 31 cm⁻¹, 4.4 km/s, 9.3 ps, 1.9%. The modes nearest Γ also stand for the longer waves that the mesh misses, so their shares, and those of the lowest frequencies, depend on the mesh. The four-phonon rates are sampled at random, so the lifetime and share of a mode that is scattered mostly that way can be far off.", "It would be 17% higher without four-phonon scattering, the same with one isotope of each element, and the same by relaxation times, which treat every collision as resisting the flow. Tunnelling between modes gives 29% of it, or 0.50 W/(m K), which is left out of the shares of the heat above. Our own correction for the longest sound waves, which phono3py's mesh samples poorly, gives 10% of the conductivity. In grains of 100 nm, whose walls scatter every phonon, it is 1.50 W/(m K), or 89% as much. That includes 0.50 W/(m K) of tunnelling, which was calculated again with the walls' scattering added to the modes' widths. Of the heat in those grains, tunnelling aside, half is carried below 57 cm⁻¹ and nine tenths below 461, and the lowest three branches carry 67%. With tunnelling, the conductivity within such a grain is 1.51 W/(m K) along a, 1.51 along b and 1.48 along c. Tunnelling isn't calculated again for the mean values without four-phonon scattering and with one isotope of each element, but is held at 0.50 W/(m K).", "By the fitted force constants, the lowest optical mode at Γ is 84 cm⁻¹, moving the atoms mostly along c, with 99% of its kinetic energy on Ba (99% on Ba2); and the lowest mode of the waves that double the cell, at M, is 61 cm⁻¹, with 100% of its kinetic energy on Ba (71% on Ba2 and 29% on Ba1). A mode can be low because its atoms are heavy, so these shares needn't show which atom is held most loosely.", "At 600 K its phonons are strongly damped. Heat then also shifts their frequencies, which is left out, and can change the value by a third or more. Hydrogen's zero-point motion is large, and its effect on the force constants is left out. In our test, r²SCAN gave LiH 1.5 times its measured conductivity, and NaH 3 times a pressed pellet's.", "A separate calculation of its harmonic spectrum, by frozen waves, found no imaginary mode at its own wavevectors."]}, "run_times": {"this_property": ["Drawing of randomly displaced supercells: 2 s on 4 vCPUs (AMD EPYC).", "r²SCAN single point, 80 runs: from 3 s (45 atoms, 12 k-points) to 41 s (75 atoms, 6 k-points) on 16 vCPUs, summing to 13 min.", "r²SCAN single point, 8 runs (45 atoms): from 6 s to 6 s (both of those: 2×2×2 k-mesh) on 4 vCPUs (AMD EPYC), summing to 48 s.", "r²SCAN DFPT permittivity and Born charges with their ground state (15 atoms, 4×4×4 k-mesh, further k-points of its own for the field's response): 7 s on 16 vCPUs (AMD EPYC).", "phono3py and FourPhonon, phonon Boltzmann transport with three-phonon scattering and randomly sampled four-phonon processes, after a fit of force constants to given forces (15 atoms, 567 three-phonon q-points): 4.5 min on 16 vCPUs (Intel Xeon).", "Together these used 4.7 vCPU-hours."]}}